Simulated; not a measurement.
{"title": "Cl* + H* → HCl(g), at two top atoms that face each other across a trough (In–Cl and As–H) on InAs(110)", "sort": "recombinative desorption", "process": "epitaxy on InAs from the vapour, or its doping, pretreatment or contamination", "equation": "Cl* + H* → HCl(g)", "surface": "InAs(110): unreconstructed, and the face of cleavage rather than the usual one of growth. It is clean but for the reacting site. The site is two top atoms that face each other across a trough (In and As), of which the first bears Cl and the second H. In the equation, * marks a group on the surface.", "series": [{"series": "recombinative desorption, as the reaction changes (crystal: InAs; face: (110); cover of the other sites: none; site: two top atoms that face each other across a trough)", "what_changes": "the reaction", "here": "Cl* + H* → HCl(g), at two top atoms that face each other across a trough (In–Cl and As–H)"}, {"series": "recombinative desorption, as the crystal changes (reaction: Cl* + H* → HCl(g); face: (110); cover of the other sites: none; site: two top atoms that face each other across a trough)", "what_changes": "the crystal", "here": "InAs, at two top atoms that face each other across a trough (In–Cl and As–H)"}, {"series": "recombinative desorption, as the site changes (reaction: Cl* + H* → HCl(g); crystal: InAs; face: (110); cover of the other sites: none)", "what_changes": "the site", "here": "at two top atoms that face each other across a trough (In–Cl and As–H)"}], "method": {"slab": "The slab has 5 atomic layers, and was built at the bulk's r²SCAN+rVV10 lattice constants. Its lowest layer is held, as is the underside's ending of H. The top's reconstruction and cover were chosen, and weren't tested against others. For this record DFT relaxed all but the 24 held atoms of the slab's 74 (In₃₀As₃₀H₁₃Cl), in a periodic cell of 12.90 by 12.17 Å at 90° (1.57 nm²) that is 25 Å high.", "dft": "Plane-wave PAW DFT in our DFT code, with a cutoff of 510 eV (around which the plane waves fade out), a 2×2 mesh of k-points shifted from Γ by 0.5 and 0.5 of a step, Gaussian smearing of 0.02 eV and a dipole correction. Each gas is one molecule in a box, at the same cutoff. Structures were converged on r²SCAN+rVV10's own forces, to 0.03 eV/Å unless a doubt says otherwise, by our optimiser, in which a learned potential only chooses the next point. Each energy is then a single point with a search for lower electronic states, magnetic ones included. The values in HSE06-D3(BJ), rev-vdW-DF2, RPBE and ωB97M-V are such single points on r²SCAN+rVV10's structures, and not those methods' own minima or saddles. RPBE has no dispersion term, so can put a state that dispersion binds, as it does a large adsorbed molecule, far too high. The values on a finer k-mesh are single points on the same structures. VASP 6.6.1 repeated r²SCAN+rVV10's single points, with its own PAW datasets and a cutoff of 600 eV.", "search": "Paths were searched with the potential PET-MAD (PET-MAD-S 1.6, learned from r²SCAN without spin), with D3(BJ) added. From 1 choice of reacting atoms it relaxed 95 poses with the bonds half made, tried to climb from 1 of them to saddles, and drove the bonds from 10 other starts, and found 11 paths, repeats included. One of the lowest paths was then tried in DFT. Each saddle has a negative curvature in DFT, and was followed down on both sides. A lower path, or another reaction altogether, may exist.", "zero_point_terms": "They are harmonic, from the vibrations of 10 atoms at and around the reacting bonds, with all the others held. Each is for r²SCAN+rVV10's own states, and needn't suit a method whose value is between others.", "warnings": "The optimiser's points go through the program's interface for dynamics, which can warn of a trajectory's energy whenever the search jumps to an unrelated structure. A real change of electronic state at a given structure shows against its single point, and is then listed as a doubt."}, "known_errors": ["This sort of step missed our check against measurements. Against 6 measured barriers to the desorption of H₂ from Si, Ge and diamond, and of HCl and HBr from Ge, with zero-point terms added and the lowest of our mechanisms for each, r²SCAN+rVV10 was off by 0.33 eV on average (15% of their mean size), and too high in 4. On the same structures the error was 0.34 eV (15%) in HSE06-D3(BJ), 0.43 eV (19%) in rev-vdW-DF2, 0.49 eV (21%) in RPBE. Of 8 differences over 0.3 eV between those cases, r²SCAN+rVV10 had the right sign in 8, and was off by 0.63 eV (39%) on average. Most of the references rest on desorption peaks with an assumed prefactor, and are uncertain by about 15%. The largest misses, on diamond, are each for one mechanism. ", "In 94 random steps of this kind, a second search with two to four times the tries found a path more than 0.1 eV lower, or one with no barrier, in 6, where barriers averaged 1.0 eV. Six slower ones hadn't ended, and neither search can find a mechanism that wasn't among its routes.", "On our structures, mostly of non-metals, VASP's single points repeated 133 of r²SCAN+rVV10's barriers to 0.008 eV on average (1% of their mean size), and 159 reaction energies to 0.012 eV (1%). A finer k-mesh moved such values by under 0.01 eV on average (under 1%), and by 0.17 eV at most.", "Energies are electronic ones, extrapolated to no smearing, with no zero-point, thermal or entropy terms and no spin–orbit coupling. They hold for this slab and coverage, and the slab's size wasn't varied for this case."], "reacting_bonds": {"site_and_mechanism": "the two groups join and leave", "bonds_to_form": ["Cl74–H73"], "bonds_to_break": ["As10–H73"], "bonds_free_to_break_or_stay": ["In8–Cl74"]}, "outcome": "One saddle was found on the path. The path's largest rise is from the surface before the step to the products apart.", "values": [{"quantity": "barrier", "definition": "The energy of the saddle less that of the surface before the step.", "eV": {"r²SCAN+rVV10": 0.48, "HSE06-D3(BJ)": 0.51, "rev-vdW-DF2": 0.42, "RPBE": 0.43, "ωB97M-V": 0.71, "r²SCAN+rVV10 on a finer k-mesh": 0.48, "r²SCAN+rVV10 in VASP": 0.47}, "agreement": "The slab's 4 methods with dispersion span 0.29 eV, or 60% of r²SCAN+rVV10's value.", "zero_point_term_to_add_eV": {"r²SCAN+rVV10": -0.07}}, {"quantity": "reverse barrier", "definition": "The energy of the saddle less that of the path's end.", "eV": {"r²SCAN+rVV10": 0.0, "HSE06-D3(BJ)": 0.03, "rev-vdW-DF2": 0.01, "RPBE": 0.02, "ωB97M-V": 0.09, "r²SCAN+rVV10 on a finer k-mesh": 0.0, "r²SCAN+rVV10 in VASP": 0.0}, "agreement": "The slab's 4 methods with dispersion span 0.09 eV.", "zero_point_term_to_add_eV": {"r²SCAN+rVV10": -0.04}}, {"quantity": "largest rise", "definition": "Each method's own largest rise from one state to a later one, between the reactants and the products, among the states that it calculated. In r²SCAN+rVV10 it's from the surface before the step to the products apart.", "eV": {"r²SCAN+rVV10": 1.05, "HSE06-D3(BJ)": 1.06, "rev-vdW-DF2": 0.89, "RPBE": 0.51, "ωB97M-V": 1.05, "r²SCAN+rVV10 on a finer k-mesh": 1.05, "r²SCAN+rVV10 in VASP": 1.04}, "agreement": "The slab's 4 methods with dispersion span 0.17 eV, or 16% of r²SCAN+rVV10's value.", "zero_point_term_to_add_eV": {"r²SCAN+rVV10": -0.04}}, {"quantity": "reaction energy", "definition": "The energy of the products apart less that of the surface before the step. It's negative where the step releases energy. The surface after is the lowest of 2 relaxed forms.", "eV": {"r²SCAN+rVV10": 1.05, "HSE06-D3(BJ)": 1.06, "rev-vdW-DF2": 0.89, "RPBE": 0.51, "ωB97M-V": 1.05, "r²SCAN+rVV10 on a finer k-mesh": 1.05, "r²SCAN+rVV10 in VASP": 1.04}, "agreement": "The slab's 4 methods with dispersion agree on the sign, and span 0.17 eV, or 16% of r²SCAN+rVV10's value. RPBE, without dispersion, has the same sign as r²SCAN+rVV10.", "zero_point_term_to_add_eV": {"r²SCAN+rVV10": -0.04}}, {"quantity": "reaction energy before anything leaves", "definition": "The energy of the path's end less that of the surface before the step.", "eV": {"r²SCAN+rVV10": 0.48, "HSE06-D3(BJ)": 0.48, "rev-vdW-DF2": 0.41, "RPBE": 0.41, "ωB97M-V": 0.63, "r²SCAN+rVV10 on a finer k-mesh": 0.48, "r²SCAN+rVV10 in VASP": 0.47}, "agreement": "The slab's 4 methods with dispersion agree on the sign, and span 0.22 eV, or 46% of r²SCAN+rVV10's value. RPBE, without dispersion, has the same sign as r²SCAN+rVV10.", "zero_point_term_to_add_eV": {"r²SCAN+rVV10": -0.03}}, {"quantity": "desorption energy of what leaves", "definition": "The energy of the products apart less that of the path's end. It includes the surface's relaxation afterwards, and no barrier to it was searched for.", "eV": {"r²SCAN+rVV10": 0.57, "HSE06-D3(BJ)": 0.57, "rev-vdW-DF2": 0.48, "RPBE": 0.1, "ωB97M-V": 0.43, "r²SCAN+rVV10 on a finer k-mesh": 0.57, "r²SCAN+rVV10 in VASP": 0.57}, "agreement": "The slab's 4 methods with dispersion agree on the sign, and span 0.14 eV, or 25% of r²SCAN+rVV10's value. RPBE, without dispersion, has the same sign as r²SCAN+rVV10.", "zero_point_term_to_add_eV": {"r²SCAN+rVV10": -0.01}}], "rate_constants": {"about": "log₁₀ of rates in s⁻¹ over one saddle at one site, by harmonic transition-state theory. Each takes its method's energies, and r²SCAN+rVV10's quantum vibrations of the atoms that the zero-point terms cover, with those under 50 cm⁻¹ raised to that. The spread is that of the methods with dispersion. It isn't the whole error, since tunnelling, other paths, anharmonic motion and the other atoms' entropy are left out. None is given where a barrier is too low for the theory, or from a molecule that the method binds by under 3kT. They haven't been checked against measurements, and aren't rates of growth or etching.", "tables": [{"of": "From the surface before the step over the saddle. The products lie above this saddle, so the whole step can be far slower.", "rates": [{"celsius": 400, "log10_per_second": {"r²SCAN+rVV10": 9.2, "HSE06-D3(BJ)": 8.9, "rev-vdW-DF2": 9.6, "RPBE": 9.5, "ωB97M-V": 7.4}, "spread_in_decades": 2.2}, {"celsius": 550, "log10_per_second": {"r²SCAN+rVV10": 9.7, "HSE06-D3(BJ)": 9.5, "rev-vdW-DF2": 10.1, "RPBE": 10.0, "ωB97M-V": 8.3}, "spread_in_decades": 1.8}, {"celsius": 700, "log10_per_second": {"r²SCAN+rVV10": 10.1, "HSE06-D3(BJ)": 10.0, "rev-vdW-DF2": 10.5, "RPBE": 10.4, "ωB97M-V": 8.9}, "spread_in_decades": 1.6}]}, {"of": "Backwards from the path's end over the saddle. The molecule can desorb instead, so this doesn't rank gases by how readily they react.", "rates": [{"celsius": 400, "log10_per_second": {"r²SCAN+rVV10": null, "HSE06-D3(BJ)": null, "rev-vdW-DF2": null, "RPBE": null, "ωB97M-V": 11.8}}, {"celsius": 550, "log10_per_second": {"r²SCAN+rVV10": null, "HSE06-D3(BJ)": null, "rev-vdW-DF2": null, "RPBE": null, "ωB97M-V": 11.9}}, {"celsius": 700, "log10_per_second": {"r²SCAN+rVV10": null, "HSE06-D3(BJ)": null, "rev-vdW-DF2": null, "RPBE": null, "ωB97M-V": 12.0}}]}]}, "states": {"about": "All of these are r²SCAN+rVV10's, unless a key names another method. An atom's number is its place in the cell, and a bonded neighbour is any atom within about 1.3 times the sum of the covalent radii, which at a saddle can be a mere contact. Energies count from the surface before the step, with any arriving gas far away. An imaginary wavenumber is from DFT's curvature along a direction that the optimiser's model gave, so its size is a lower limit. Stiff vibrations are the harmonic ones above 1300 cm⁻¹, of the atoms around the reacting bonds alone. A slab's gap and edges are those of the whole thin slab at its k-points, surface states and underside included, so they aren't the material's own. Those points omit Γ, so they can overstate even the slab's gap, and serve only to compare states. Where a molecule has no bound empty level, its LUMO is a state of its box. The dipole is the whole cell's, and is positive where its positive end is on top.", "in_order": [{"state": "the surface before the step", "is": "a minimum", "energy_eV": 0.0, "lengths_Å": {"Cl74–H73": 3.01, "As10–H73": 1.51, "In8–Cl74": 2.43}, "stiff_vibrations_per_cm": [2203], "bonded_neighbours_Å": {"In8": "Cl74 2.43, As4 2.65, As20 2.66, As5 2.66", "As10": "H73 1.51, In1 2.65, In2 2.66, In22 2.69", "H73": "As10 1.51", "Cl74": "In8 2.43"}, "bader_charges_e": {"In8": 0.99, "As10": -0.38, "H73": -0.17, "Cl74": -0.68}, "gap_eV": {"r²SCAN+rVV10": 1.76, "HSE06-D3(BJ)": 2.11}, "band_edges_from_the_vacuum_eV": {"r²SCAN+rVV10": {"highest_filled": -5.64, "lowest_empty": -3.89}, "HSE06-D3(BJ)": {"highest_filled": -5.81, "lowest_empty": -3.7}}, "dipole_e_Å": -0.14}, {"state": "the path's start", "is": "a minimum", "energy_eV": 0.0, "lengths_Å": {"Cl74–H73": 2.99, "As10–H73": 1.51, "In8–Cl74": 2.43}}, {"state": "the saddle", "is": "a saddle", "energy_eV": 0.48, "lengths_Å": {"Cl74–H73": 1.49, "As10–H73": 1.91, "In8–Cl74": 2.76}, "angles_deg": {"As10–H73–Cl74": 171, "In8–Cl74–H73": 110}, "imaginary_wavenumber_per_cm": 97, "bonded_neighbours_Å": {"In8": "As20 2.61, As4 2.63, As5 2.65, Cl74 2.76", "As10": "H73 1.91, In2 2.61, In1 2.64, In22 2.66", "H73": "Cl74 1.49, As10 1.91", "Cl74": "H73 1.49, In8 2.76"}, "bader_charges_e": {"In8": 0.87, "As10": -0.73, "H73": 0.28, "Cl74": -0.5}, "gap_eV": {"r²SCAN+rVV10": 1.83, "HSE06-D3(BJ)": 2.17}, "dipole_e_Å": 0.03}, {"state": "the path's end", "is": "a minimum", "energy_eV": 0.48, "lengths_Å": {"Cl74–H73": 1.39, "As10–H73": 2.1, "In8–Cl74": 2.85}, "stiff_vibrations_per_cm": [1582], "bonded_neighbours_Å": {"In8": "As20 2.61, As4 2.62, As5 2.64, Cl74 2.85", "As10": "In2 2.61, In1 2.63, In22 2.66", "H73": "Cl74 1.39", "Cl74": "H73 1.39, In8 2.85"}, "bader_charges_e": {"In8": 0.84, "As10": -0.76, "H73": 0.31, "Cl74": -0.44}, "gap_eV": {"r²SCAN+rVV10": 1.83, "HSE06-D3(BJ)": 2.17}, "dipole_e_Å": 0.07}, {"state": "the surface after the step", "is": "a minimum", "bonded_neighbours_Å": {"In8": "As20 2.60, As4 2.61, As5 2.61", "As10": "In1 2.61, In2 2.61, In22 2.65"}, "bader_charges_e": {"In8": 0.74, "As10": -0.68}, "gap_eV": {"r²SCAN+rVV10": 1.79, "HSE06-D3(BJ)": 2.13}, "band_edges_from_the_vacuum_eV": {"r²SCAN+rVV10": {"highest_filled": -5.36, "lowest_empty": -3.57}, "HSE06-D3(BJ)": {"highest_filled": -5.51, "lowest_empty": -3.38}}, "dipole_e_Å": 0.12}, {"state": "the leaving gas", "is": "a molecule of HCl", "lengths_Å": {"Cl74–H73": 1.28}, "stiff_vibrations_per_cm": [2971], "bonded_neighbours_Å": {"H73": "Cl74 1.28", "Cl74": "H73 1.28"}, "bader_charges_e": {"H73": 0.29, "Cl74": -0.29}, "homo_lumo_gap_eV": {"r²SCAN+rVV10": 7.77, "HSE06-D3(BJ)": 8.29}}]}, "structures": {"about": "Positions in Å of the reacting groups and the atoms that hold them, with the vacuum along +z. The slab is periodic in its plane, so two bonded atoms may be printed a cell apart. The minima and saddles are r²SCAN+rVV10's.", "the path's start": "In1 -0.25 11.77 15.52; In2 4.57 11.75 15.55; As4 2.16 4.22 16.33; As5 6.41 4.26 16.32; In8 4.26 5.80 15.98; As10 2.15 10.69 15.83; As20 4.32 7.43 13.88; In22 2.20 8.94 13.79; H73 2.17 9.72 16.99; Cl74 4.10 7.54 17.66", "the saddle": "In1 -0.06 11.59 15.57; In2 4.43 11.65 15.53; As4 2.13 4.24 16.29; As5 6.38 4.35 16.33; In8 4.21 5.76 15.75; As10 2.22 10.38 16.12; As20 4.31 7.50 13.81; In22 2.18 9.02 13.83; H73 2.89 8.82 17.00; Cl74 3.62 7.69 17.63", "the path's end": "In1 -0.04 11.60 15.56; In2 4.38 11.64 15.53; As4 2.13 4.25 16.28; As5 6.39 4.32 16.32; In8 4.23 5.71 15.70; As10 2.20 10.36 16.17; As20 4.31 7.51 13.82; In22 2.17 9.03 13.87; H73 3.02 8.67 17.11; Cl74 3.74 7.65 17.73"}, "run_times": ["relaxations with the learned potential PET-MAD and D3(BJ) (74 atoms): 28 s on 8 vCPUs (AMD EPYC).", "search for the step's paths with the learned potential PET-MAD and D3(BJ) (74 atoms): 222 s on 16 vCPUs (Intel Xeon).", "r²SCAN+rVV10 relaxation in our DFT code, with the learned potential PET-MAD choosing the steps, 3 runs (72 to 74 atoms): 115 to 222 s each on 16 vCPUs (Intel Xeon).", "r²SCAN+rVV10 single point in our DFT code, with a search for lower electronic states, 7 runs (72 to 74 atoms): 132 to 326 s each on 16 vCPUs (AMD EPYC, AMD EPYC 9755, Intel Xeon, Intel Xeon 6975P-C).", "r²SCAN+rVV10 search for saddles and their ends in our DFT code, with the learned potential PET-MAD choosing the steps (74 atoms): 644 s on 16 vCPUs (Intel Xeon).", "r²SCAN+rVV10 relaxation of a molecule in our DFT code, with the learned potential PET-MAD choosing the steps (2 atoms): 13 s on 8 vCPUs (AMD EPYC).", "r²SCAN+rVV10 single point of a molecule in our DFT code, with a search for lower electronic states, 2 runs (2 atoms): 17 to 75 s each on 8 vCPUs (Intel Xeon).", "rev-vdW-DF2 single point of a molecule in our DFT code, with a search for lower electronic states (2 atoms): 17 s on 8 vCPUs (Intel Xeon).", "RPBE single point of a molecule in our DFT code, with a search for lower electronic states (2 atoms): 39 s on 8 vCPUs (Intel Xeon).", "HSE06-D3(BJ) single point of a molecule in our DFT code, with a search for lower electronic states (2 atoms): 74 s on 8 vCPUs (Intel Xeon).", "ωB97M-V single point of a molecule in our DFT code, with a search for lower electronic states (2 atoms): 53 s on 8 vCPUs (Intel Xeon).", "rev-vdW-DF2 single point in our DFT code, with a search for lower electronic states (74 atoms): 72 s on 16 vCPUs (AMD EPYC).", "RPBE single point in our DFT code, with a search for lower electronic states (74 atoms): 148 s on 16 vCPUs (Intel Xeon Platinum 8488C).", "HSE06-D3(BJ) single point in our DFT code, with a search for lower electronic states (74 atoms): 28 s on one H100.", "ωB97M-V single point in our DFT code, with a search for lower electronic states (74 atoms): 73 s on one H100.", "r²SCAN+rVV10 single point in our DFT code, with a search for lower electronic states (74 atoms): 218 s on 32 vCPUs (AMD EPYC).", "rev-vdW-DF2 single points on 3 structures in our DFT code, with a search for lower electronic states (74 atoms): 267 s on 16 vCPUs (AMD EPYC).", "RPBE single points on 3 structures in our DFT code, with a search for lower electronic states (74 atoms): 296 s on 16 vCPUs (Intel Xeon 6975P-C).", "HSE06-D3(BJ) single points on 3 structures in our DFT code, with a search for lower electronic states (74 atoms): 90 s on one H100.", "ωB97M-V single points on 3 structures in our DFT code, with a search for lower electronic states (74 atoms): 205 s on one H100.", "r²SCAN+rVV10 single points on 3 structures in our DFT code, with a search for lower electronic states (74 atoms): 671 s on 32 vCPUs (Intel Xeon).", "r²SCAN+rVV10 force constants by finite differences in our DFT code, 4 runs (72 to 74 atoms): 858 to 1,884 s each on 16 vCPUs (AMD EPYC, Intel Xeon).", "r²SCAN+rVV10 force constants by finite differences in our DFT code (2 atoms): 40 s on 8 vCPUs (Intel Xeon)."]}